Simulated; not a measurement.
{"formula": "BaP4Te2", "space_group": "Pnma", "property": "Seebeck coefficient against doping and temperature", "of": {"carriers": "holes"}, "method": {"name": "Boltzmann equation at a constant relaxation time, on r²SCAN's bands with spin–orbit coupling and without rVV10", "program": "The DFT code and BoltzTraP2 26.3.1", "known_error": "In our only tests with gaps over 1 eV in r²SCAN, on three oxides and TiCoSb, whose gaps reach 2.2 eV, it fell short of all 14 measured coefficients, typically by a third. Our checks add no k-points between the lines that a note describes, so a value can occasionally be off by several times what they show, above all where many bands cross near an edge, as in a supercell."}, "notes": ["Each mass is that of one parabolic band with as many holes and the same conductivity or Seebeck coefficient.", "The values without an axis are for grains of all orientations side by side.", "While one sign of carrier conducts, the coefficient depends on how the relaxation time changes with energy, and not on its length. The second set of values has scattering in proportion to the density of states, which in doped crystals missed measurements by more, nearly always falling short, and sometimes had the wrong sign.", "The highest power factor is sought among the dopings of 10¹⁷ to 10²¹ per cm³ that give the coefficient the carriers' own sign, and leave the Fermi level within 0.5 eV of the gap.", "Doping only moves the Fermi level in the static crystal's bands, which is crude at 10²¹ per cm³. Phonon drag and polarons are left out, and whether the crystal can be so doped or so heated isn't calculated.", "The remaining notes are on the crystal's structure and ground state.", "The gap in r²SCAN+rVV10 is typically 20 to 30% too narrow, by our tests."], "caution": "Some of these results are doubtful; see the notes after them.", "values": {"net_doping_per_cm3": [1e+18, 1e+19, 1e+20, 1e+21], "seebeck_coefficient_microvolt_per_K": {"300 K": [582, 384, 192, 38], "600 K": [656, 458, 261, 76], "900 K": [678, 498, 300, 108]}, "seebeck_coefficient_with_scattering_by_density_of_states_microvolt_per_K": {"300 K": [538, 340, 148, 0], "600 K": [612, 414, 217, 34], "900 K": [591, 458, 261, 71]}, "seebeck_coefficient_by_axis_microvolt_per_K": {"a": {"300 K": [584, 386, 194, 36], "600 K": [657, 459, 262, 78], "900 K": [689, 500, 302, 111]}, "b": {"300 K": [662, 464, 268, 81], "600 K": [718, 520, 320, 115], "900 K": [700, 542, 344, 140]}, "c": {"300 K": [566, 368, 173, 7], "600 K": [630, 432, 234, 41], "900 K": [650, 469, 271, 74]}}, "conductivity_over_relaxation_time_1e18_per_ohm_m_s": {"300 K": [0.032, 0.32, 3.0, 17], "600 K": [0.021, 0.21, 2.0, 13], "900 K": [0.015, 0.15, 1.4, 10]}, "conductivity_over_relaxation_time_by_axis_1e18_per_ohm_m_s": {"a": {"300 K": [0.043, 0.43, 4.0, 23], "600 K": [0.029, 0.29, 2.8, 18], "900 K": [0.021, 0.2, 2.0, 14]}, "b": {"300 K": [0.0081, 0.082, 0.9, 12], "600 K": [0.0098, 0.098, 0.99, 9.7], "900 K": [0.009, 0.088, 0.87, 7.9]}, "c": {"300 K": [0.045, 0.45, 4.0, 16], "600 K": [0.025, 0.25, 2.3, 12], "900 K": [0.016, 0.15, 1.5, 8.8]}}, "undoped_seebeck_coefficient_microvolt_per_K": {"600 K": -243, "900 K": -155}, "undoped_seebeck_coefficient_with_scattering_by_density_of_states_microvolt_per_K": {"600 K": -882, "900 K": -535}, "undoped_seebeck_coefficient_by_axis_microvolt_per_K": {"a": {"600 K": 246, "900 K": 182}, "b": {"600 K": -724, "900 K": -466}, "c": {"600 K": -258, "900 K": -152}}, "undoped_conductivity_over_relaxation_time_1e18_per_ohm_m_s": {"600 K": 3.1e-05, "900 K": 0.003}, "undoped_conductivity_over_relaxation_time_by_axis_1e18_per_ohm_m_s": {"a": {"600 K": 2.8e-05, "900 K": 0.0028}, "b": {"600 K": 2.7e-05, "900 K": 0.0031}, "c": {"600 K": 3.7e-05, "900 K": 0.0032}}, "undoped_carriers_of_each_sign_per_cm3": {"600 K": 550000000000000.0, "900 K": 8.3e+16}, "fermi_level_below_the_valence_band_top_eV": {"300 K": [-0.12, -0.06, 0.01, 0.13], "600 K": [-0.3, -0.18, -0.05, 0.11], "900 K": [-0.5, -0.32, -0.14, 0.08]}, "conductivity_mass_in_electron_masses": {"300 K": [0.88, 0.88, 0.94, 1.7], "600 K": [1.3, 1.3, 1.4, 2.1], "900 K": [1.9, 1.9, 2.0, 2.7]}, "seebeck_mass_in_electron_masses": {"300 K": [2.0, 2.0, 1.9, 1.3], "600 K": [1.8, 1.8, 1.7, 1.3], "900 K": [1.6, 1.6, 1.6, 1.3]}, "highest_power_factor_over_relaxation_time_1e10_W_per_m_K2_s": {"300 K": 11, "600 K": 16, "900 K": 17}, "doping_at_that_power_factor_per_cm3": {"300 K": 1e+20, "600 K": 2e+20, "900 K": 4e+20}, "seebeck_coefficient_at_that_power_factor_microvolt_per_K": {"300 K": 171, "600 K": 187, "900 K": 193}, "gap_of_these_bands_eV": 1.27}, "structure": {"cell": {"a": 16.564, "b": 6.498, "c": 7.095}, "sites": [["Ba", "4c", 0.1621, 0.25, 0.1003], ["P", "4c", 0.0967, 0.25, 0.6659], ["P", "4c", 0.3785, 0.25, 0.1206], ["P", "8d", 0.0651, 0.0063, 0.4619], ["Te", "4c", 0.2473, 0.25, 0.5952], ["Te", "4c", 0.4373, 0.25, 0.4404]], "relaxed_in": "r²SCAN+rVV10", "starting_structure": "a measured one from the Crystallography Open Database"}, "ground_state": {"method": "r²SCAN+rVV10", "program": "dft", "energy_above_hull_meV_per_atom": 0, "magnetic_order": "none"}, "notes_on_the_results": {"notes": ["The undoped crystal's own electrons and holes change the coefficient by 10 μV/K or more up to 10¹⁸ per cm³ at 900 K, and the second set's often at heavier doping and lower temperature too. Those values hang on the gap, and on giving electrons and holes the same relaxation time. r²SCAN usually makes a gap too narrow. HSE06 gives these bands a gap of 1.64 eV.", "The bands have a gap of 1.27 eV, against a gap of 1.32 eV without spin–orbit coupling.", "The sums count the calculated bands' states within 1.2 eV of the band edges, with BoltzTraP2's limit on the Fermi function's argument (fd._FD_XMAX) set to 60. For the second set, our script finds the mean squared velocity at each energy in bins of 0.005 meV, on up to eight randomly shifted k-meshes.", "BoltzTraP2 interpolated the bands from 540 k-points that symmetry leaves distinct, and misses further points near the edges by about 1 meV. The crystal's lattice planes lie up to 16.6 Å apart, so each k-point near a band edge was put on a line of 16 across the zone, at right angles to those planes. As a check, the sums were repeated with lines of half as many, and with a Fourier series that is smoother from one line to the next, each time with other random shifts. That changes the given tables of Seebeck coefficients and conductivities by 4% or less, with a coefficient's size taken as at least 86 μV/K and at most 500.", "The undoped values hang on the gap, and the coefficient above all on the assumption that electrons and holes have the same relaxation time. At 600 and 900 K they hold only for a perfect crystal, since a real one's defects can outnumber so few carriers. At 300 K so few carriers cross the gap that they aren't given."]}, "run_times": {"this_property": ["r²SCAN single point (28 atoms, 18 k-points): 19 s on 4 vCPUs (AMD EPYC).", "r²SCAN single point (28 atoms, 60 k-points): 16 s on 16 vCPUs (AMD EPYC).", "r²SCAN single point with band energies, 3 runs (28 atoms, 18 k-points): from 12 s (bands at 11 k-points) to 20 s (bands at 37 k-points) on 16 vCPUs, summing to 47 s.", "r²SCAN+SOC single point with band energies, 3 runs (28 atoms, 18 k-points): from 41 s (bands at 18 k-points) to 3.3 min (bands at 98 k-points) on 16 vCPUs (AMD EPYC), summing to 6.3 min.", "r²SCAN+SOC single point with band energies, 3 runs (28 atoms, 18 k-points): from 4.6 min (bands at 128 k-points) to 8.8 min (bands at 127 k-points) on 16 vCPUs (Intel Xeon), summing to 19 min.", "BoltzTraP2, band interpolation and Boltzmann transport, 3 runs (28 atoms, 22 bands): from 29 s (283 irreducible k-points) to 46 s (540 irreducible k-points) on 4 vCPUs (AMD EPYC), summing to 1.9 min.", "Together these used 7.3 vCPU-hours."]}}